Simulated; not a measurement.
{"formula": "CsLaZn2Br8", "space_group": "R-3", "property": "spin–orbit splittings at the band edges", "method": {"name": "r²SCAN with spin–orbit coupling", "program": "dft", "known_error": "In our tests on 11 semiconductors with no atom heavier than tellurium, r²SCAN's split-off energies were typically 5% under the measured ones (in Carrier and Wei, arXiv:cond-mat/0403409), while its gaps are usually too narrow, and its spin splittings have had only one test against measurement (Sakano et al., arXiv:1205.3005)."}, "notes": ["The bands, and so the gap, were made self-consistent with spin–orbit coupling, with no atom moved.", "The crystal has an inversion, which with time reversal keeps every level twofold, so no band's spins are split.", "Coordinates of k are in the reciprocal axes of the conventional cell.", "The remaining notes are on the crystal's structure and ground state.", "The gap of a halide in r²SCAN+rVV10 is typically 25 to 35% too narrow, by our tests."], "structure": {"cell": {"a": 6.827, "c": 29.457}, "sites": [["Cs", "3a", 0, 0, 0], ["La", "3b", 0, 0, 0.5], ["Zn", "6c", 0, 0, 0.2555], ["Br", "6c", 0, 0, 0.3342], ["Br", "18f", 0.0098, 0.3571, 0.5579]], "relaxed_in": "r²SCAN+rVV10", "starting_structure": "a calculated one from the Alexandria database"}, "values": {"r²SCAN_gap_without_the_coupling_eV": 3.33, "r²SCAN_gap_with_the_coupling_eV": 3.18, "valence_top_at": "Γ", "conduction_bottom_at": "zone-boundary point k = (0, 0, 1.5)", "valence_spin_splitting_meV": 0, "valence_spin_splitting_coefficient_α_eV_Å": 0, "conduction_spin_splitting_meV": 0, "conduction_spin_splitting_coefficient_α_eV_Å": 0}, "ground_state": {"method": "r²SCAN+rVV10", "program": "dft", "energy_above_hull_meV_per_atom": 49, "magnetic_order": "none"}, "notes_on_the_results": {"notes": ["Without the coupling, neither edge is a threefold level that lies clear of the other bands, so no split-off energy is given."]}, "run_times": {"this_property": ["r²SCAN single point, 2 runs (12 atoms): 7 s (25 k-points) and 14 s (108 k-points) on 4 vCPUs (Intel Xeon).", "r²SCAN single point with band energies (12 atoms, 25 k-points, bands at 52 k-points): 12 s on 16 vCPUs (Intel Xeon).", "r²SCAN single point with band energies, 2 runs (12 atoms, 25 k-points): 16 s (bands at 19 k-points) and 23 s (bands at 30 k-points) on 4 vCPUs (Intel Xeon).", "r²SCAN+SOC single point with band energies (12 atoms, 25 k-points, with a search for the band edges over many further k-points): 20 s on 16 vCPUs (Intel Xeon).", "Together these used 13 vCPU-minutes."]}}